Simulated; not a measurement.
{"formula": "Ba2CaIn2As4", "space_group": "C2/m", "property": "Seebeck coefficient against doping and temperature", "of": {"carriers": "holes"}, "method": {"name": "Boltzmann equation at a constant relaxation time, on HSE06's bands with spin–orbit coupling, as our own script fitted them to its levels and r²SCAN's", "program": "The DFT code and BoltzTraP2 26.3.1", "known_error": "In our tests on 16 doped crystals with gaps under 1 eV in r²SCAN, it missed 66 measured coefficients by 20 μV/K in the median, and nine in ten by under 70."}, "notes": ["BoltzTraP2 interpolated the bands from 468 k-points that symmetry leaves distinct, and misses further points near the edges by about 2 meV.", "Each mass is that of one parabolic band with as many holes and the same conductivity or Seebeck coefficient. Those are of the holes alone, and count the undoped crystal's own among them.", "While one sign of carrier conducts, the coefficient depends on how the relaxation time changes with energy, and not on its length. The second set of values has scattering in proportion to the density of states, which in doped crystals missed measurements by more, nearly always falling short, and sometimes had the wrong sign.", "The highest power factor is sought among the dopings of 10¹⁷ to 10²¹ per cm³ that give the coefficient the carriers' own sign, and leave the Fermi level within 0.5 eV of the gap.", "Doping only moves the Fermi level in the static crystal's bands, which is crude at 10²¹ per cm³. Phonon drag and polarons are left out, and whether the crystal can be so doped or so heated isn't calculated."], "caution": "Some of these results are doubtful; see the notes after them.", "values": {"net_doping_per_cm3": [1e+18, 1e+19, 1e+20, 1e+21], "seebeck_coefficient_microvolt_per_K": {"300 K": [572, 374, 185, 39], "600 K": [643, 452, 256, 81], "900 K": [84, 468, 297, 112]}, "seebeck_coefficient_with_scattering_by_density_of_states_microvolt_per_K": {"300 K": [528, 330, 142, 27], "600 K": [564, 414, 222, 55], "900 K": [-327, 334, 262, 84]}, "seebeck_coefficient_by_axis_microvolt_per_K": {"best conducting": {"300 K": [572, 374, 186, 38], "600 K": [648, 451, 255, 75], "900 K": [496, 485, 292, 103]}, "second": {"300 K": [587, 389, 196, 55], "600 K": [616, 474, 279, 129], "900 K": [-456, 355, 341, 171]}, "third": {"300 K": [548, 350, 155, 41], "600 K": [601, 424, 230, 88], "900 K": [-195, 409, 288, 132]}}, "conductivity_over_relaxation_time_1e18_per_ohm_m_s": {"300 K": [0.041, 0.41, 4.1, 34], "600 K": [0.039, 0.38, 3.8, 32], "900 K": [0.1, 0.36, 3.5, 30]}, "conductivity_over_relaxation_time_by_axis_1e18_per_ohm_m_s": {"best conducting": {"300 K": [0.11, 1.1, 11, 89], "600 K": [0.1, 1.0, 10, 84], "900 K": [0.16, 0.93, 9.0, 77]}, "second": {"300 K": [0.0085, 0.085, 0.89, 8.3], "600 K": [0.0093, 0.09, 0.9, 9.6], "900 K": [0.11, 0.11, 0.97, 11]}, "third": {"300 K": [0.0068, 0.068, 0.63, 3.1], "600 K": [0.0051, 0.05, 0.47, 3.3], "900 K": [0.023, 0.045, 0.4, 3.3]}}, "undoped_seebeck_coefficient_microvolt_per_K": {"600 K": -262, "900 K": -178}, "undoped_seebeck_coefficient_with_scattering_by_density_of_states_microvolt_per_K": {"600 K": -602, "900 K": -395}, "undoped_seebeck_coefficient_by_axis_microvolt_per_K": {"best conducting": {"600 K": -701, "900 K": -519}, "second": {"600 K": 303, "900 K": 321}, "third": {"600 K": -315, "900 K": -266}}, "undoped_conductivity_over_relaxation_time_1e18_per_ohm_m_s": {"600 K": 0.0052, "900 K": 0.11}, "undoped_conductivity_over_relaxation_time_by_axis_1e18_per_ohm_m_s": {"best conducting": {"600 K": 0.0078, "900 K": 0.17}, "second": {"600 K": 0.0062, "900 K": 0.12}, "third": {"600 K": 0.0016, "900 K": 0.03}}, "undoped_carriers_of_each_sign_per_cm3": {"600 K": 4e+16, "900 K": 9.6e+17}, "fermi_level_below_the_valence_band_top_eV": {"300 K": [-0.11, -0.05, 0.02, 0.19], "600 K": [-0.27, -0.15, -0.03, 0.18], "900 K": [-0.42, -0.27, -0.09, 0.16]}, "conductivity_mass_in_electron_masses": {"300 K": [0.68, 0.68, 0.69, 0.84], "600 K": [0.74, 0.74, 0.75, 0.88], "900 K": [0.8, 0.8, 0.81, 0.93]}, "seebeck_mass_in_electron_masses": {"300 K": [1.8, 1.8, 1.8, 1.3], "600 K": [1.7, 1.7, 1.7, 1.4], "900 K": [1.6, 1.6, 1.5, 1.4]}, "highest_power_factor_over_relaxation_time_1e10_W_per_m_K2_s": {"300 K": 15, "600 K": 30, "900 K": 44}, "doping_at_that_power_factor_per_cm3": {"300 K": 2e+20, "600 K": 3e+20, "900 K": 5e+20}, "seebeck_coefficient_at_that_power_factor_microvolt_per_K": {"300 K": 143, "600 K": 165, "900 K": 170}, "gap_of_these_bands_eV": 0.76}, "structure": {"cell": {"a": 16.334, "b": 4.285, "c": 7.789, "beta": 108.65}, "sites": [["Ba", "4i", 0.1224, 0, 0.5502], ["Ca", "2a", 0, 0, 0], ["In", "4i", 0.3339, 0, 0.0109], ["As", "4i", 0.2136, 0, 0.2073], ["As", "4i", 0.4827, 0, 0.2579]], "relaxed_in": "r²SCAN+rVV10", "starting_structure": "a calculated one from the Alexandria database"}, "ground_state": {"method": "r²SCAN+rVV10", "program": "dft", "energy_above_hull_meV_per_atom": 8, "magnetic_order": "none"}, "notes_on_the_results": {"notes": ["The bands are r²SCAN's, corrected by a fit to HSE06's own levels at 37 k-points. Near the edges the fit misses a point that is left out of it by about 4 meV, on average.", "The bands have a gap of 0.76 eV, against a gap of 0.48 eV in r²SCAN with spin–orbit coupling. HSE06 was made self-consistent on a thin k-mesh, which can widen a narrow gap by about 0.05 eV.", "Within 0.3 eV of their top, the valence bands have maxima at the zone-boundary point k = (1, 0, 0) (one valley) and at the zone-boundary point k = (1, 0, −0.5) (one valley, 0.25 eV lower). Here k is in the reciprocal axes of the conventional cell. Valleys with a barrier of under 15 meV between them count as one.", "The undoped crystal's own electrons and holes change the coefficient by 10 μV/K or more up to 10¹⁹ per cm³ at 900 K, and the second set's often at heavier doping and lower temperature too. Those values hang on the gap, and on giving electrons and holes the same relaxation time.", "The undoped values hang on the gap, and the coefficient above all on the assumption that electrons and holes have the same relaxation time. At 600 K they hold only for a perfect crystal, since a real one's defects can outnumber so few carriers. At 300 K the gap is too wide for the sums to give them.", "The values without an axis are for grains of all orientations side by side. In so low a symmetry the axes are the conductivity's principal ones, which are found anew at each doping and temperature. It can conduct under 5% as well along the third as it does at best, so the coefficient there is of little use, and a few carriers of the other sign can set it.", "The remaining notes are on the crystal's structure and ground state.", "In r²SCAN+rVV10, a gap as narrow as this crystal's is often half the real one, or less."]}, "run_times": {"this_property": ["r²SCAN single point, 2 runs (9 atoms): 9 s (36 k-points) and 17 s (160 k-points) on 4 vCPUs (AMD EPYC).", "r²SCAN single point with band energies (9 atoms, 96 k-points, bands at 178 k-points): 16 s on 16 vCPUs (AMD EPYC).", "r²SCAN single point with band energies (9 atoms, 96 k-points, bands at 40 k-points): 16 s on 4 vCPUs (AMD EPYC).", "r²SCAN+SOC single point with band energies, 9 runs (9 atoms, 80 k-points): from 8 s (bands at 7 k-points) to 96 s (bands at 87 k-points) on 16 vCPUs, summing to 4.9 min.", "Gaussian-process model of a hybrid's correction to the bands, 3 runs: 2 s each on 4 vCPUs (AMD EPYC), summing to 6 s.", "HSE06+SOC single point with band energies, 2 runs (9 atoms, 16 k-points, light settings): 55 s (bands at 12 k-points) and 3.1 min (bands at 18 k-points) on 16 vCPUs.", "BoltzTraP2, band interpolation and Boltzmann transport (9 atoms, 8 bands, 468 irreducible k-points): 6 s on 4 vCPUs (AMD EPYC).", "BoltzTraP2, band interpolation and search for valleys (9 atoms, 8 bands, 468 irreducible k-points): 4 s on 4 vCPUs (AMD EPYC).", "Together these used 2.5 vCPU-hours."]}}